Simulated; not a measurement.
{"formula": "BaVO3", "space_group": "Pm-3m", "property": "effective masses", "method": {"name": "HSE06 without spin–orbit coupling or phonons, as the bare bands' conductivity masses, averaged over each edge's carriers at 300 K", "program": "dft"}, "notes": ["HSE06 can hold up moments and open a false gap in a compound that is really a metal, as many with one d electron or a mixed valence are.", "The remaining notes are on the crystal's structure and ground state.", "A real form can lie above another if it is made at high pressure or temperature. DFT can also misrank two forms, as r²SCAN puts rutile above anatase, and hcp Co above bcc.", "r²SCAN+U can choose the wrong magnetic order, or give one to a crystal that really has none.", "A U can give moments to a compound with one d electron that really has none, as it does the metal SrVO₃, and VO₂, whose ions really pair."], "caution": "Some of these results are doubtful; see the notes after them.", "structure": {"cell": {"a": 3.939}, "sites": [["Ba", "1a", 0, 0, 0], ["V", "1b", 0.5, 0.5, 0.5], ["O", "3c", 0, 0.5, 0.5]], "relaxed_in": "r²SCAN+U (U = 1 eV on V)", "starting_structure": "a calculated one from the Materials Project"}, "values": {"electron_mass_mₑ": 0.53, "electron_density_of_states_mass_mₑ": 0.54, "effective_density_of_conduction_states_at_300_K_per_cm3": 9.9e+18, "hole_mass_mₑ": 1.5, "hole_density_of_states_mass_mₑ": 0.94, "effective_density_of_valence_states_at_300_K_per_cm3": 2.3e+19}, "ground_state": {"method": "r²SCAN+U", "program": "dft", "energy_above_hull_meV_per_atom": 94, "magnetic_order": "ferromagnetic"}, "notes_on_the_results": {"notes": ["Electrons at 300 K, from the DFT code's levels in HSE06, without spin–orbit coupling, which isn't set up here for magnets. The sums are on a k-mesh of 46,656 points, which is filled where there are carriers. HSE06's levels were found at 599 distinct points, and give a gap of 0.14 eV. The electrons lie in one valley at Γ.", "Over all their valleys, the conductivity mass is 0.53 mₑ in all directions. The density-of-states mass is 0.54 mₑ, and so the complexity factor is 1.0, which is that mass over the conductivity mass's harmonic mean in all three directions, both unrounded, to the power 3/2. Somewhere among the calculated states within 0.1 eV of the edge, the band meets the next of its spin.", "The electrons' edge is of the majority spin. The density-of-states mass is that of one band with both spins which would hold as many carriers. In these bands the largest site moment is 0.83 μB, against r²SCAN+U's 0.94 μB. The masses are averaged over any magnetic domains, with the moments held in their order, which a real crystal may have lost at 300 K.", "Holes at 300 K, from the DFT code's levels in HSE06, without spin–orbit coupling, which isn't set up here for magnets. The sums are on a k-mesh of 5,832 points, which is filled where there are carriers. HSE06's levels were found at 275 distinct points, and give a gap of 0.14 eV. The holes lie in one valley at R.", "Over all their valleys, the conductivity mass is 1.51 mₑ in all directions. The density-of-states mass is 0.94 mₑ, and so the complexity factor is 0.5, which is that mass over the conductivity mass's harmonic mean in all three directions, both unrounded, to the power 3/2. Among the calculated states within 0.1 eV of the edge, the next band of its spin lies at least 1.59 eV lower at the same wavevector.", "The holes' edge is of the majority spin. The density-of-states mass is that of one band with both spins which would hold as many carriers. In these bands the largest site moment is 0.83 μB, against r²SCAN+U's 0.94 μB. The masses are averaged over any magnetic domains, with the moments held in their order, which a real crystal may have lost at 300 K.", "The remaining notes are on the crystal's structure and ground state.", "Another structure of this formula, one from the Materials Project in space group C2, lies 29 meV per atom below the crystal.", "The lowest calculated mixture of competing phases rests on the fitted energy of V, with which that metal's compounds are usually off by 0.1 eV for each of its atoms, and seldom by over 0.3. Alloys and other metal-rich compounds of V are left out in r²SCAN+U, and one of them might lower the mixture.", "The V ions lie on a symmetry axis and, by a rough count from the net moment, may have their d level partly filled, and no run started from a Jahn–Teller distortion that alternates from ion to ion. So r²SCAN+U could have missed a gap that needs such a distortion, or an order of the orbitals or charges.", "The crystal comes out as a metal with its U, which suits insulators: a U favours moments, and an order of charges or orbitals that would open a gap can be missed."], "on_the_method": {"known_error": "We have no test on magnets or on so narrow a gap, and in our tests on 15 crystals without moments and with gaps over 1 eV, HSE06's electron masses were typically 10% from the measured ones, while holes' are less sure."}}, "run_times": {"this_property": ["HSE06 single point, 2 runs (5 atoms, 256 k-points, spin-polarised): 15 to 48 s each on 16 vCPUs (Intel Xeon).", "PBEsol+U single point, 4 runs (5 atoms, 54 k-points, spin-polarised): 2 to 4 s each on 4 vCPUs (AMD EPYC), summing to 10 s.", "PBEsol+U search for the lowest filling of the orbitals (5 atoms, 54 k-points, spin-polarised, light settings): 16 s on 4 vCPUs (AMD EPYC).", "HSE06 single point with band energies, 32 runs (5 atoms, 256 k-points, spin-polarised): from 54 s (bands at 5 k-points) to 22 min (bands at 32 k-points) on 16 vCPUs, summing to 2.9 h.", "Together these used 47 vCPU-hours."]}}